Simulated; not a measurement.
{"formula": "BaMn2O(PO4)2", "space_group": "C2", "property": "quasiparticle band gap", "method": {"name": "G₀W₀ from r²SCAN, without phonons or spin–orbit coupling, but for the values that name the coupling", "program": "VASP 6.6.1", "known_error": "In our tests on 16 magnetic insulators of 3d metals, G₀W₀ from r²SCAN missed the measured gap, mostly an optical one, by 0.35 eV on average and by 1.1 at worst, and was usually too narrow."}, "notes": ["The d orbitals of Mn are filled as in the ground state, but neither r²SCAN nor G₀W₀ has a U.", "The least direct gap is taken within one spin.", "Excitations within a partly filled d shell can absorb light far below this gap.", "VASP gives the quasiparticle levels, in the ground state's magnetic order, and our own scripts extrapolate them in k-points and basis and interpolate them between k-points.", "Coordinates of k are in the reciprocal axes of the conventional cell.", "The remaining notes are on the crystal's structure and ground state.", "r²SCAN+U can choose the wrong magnetic order, or give one to a crystal that really has none."], "caution": "Some of these results are doubtful; see the notes after them.", "values": {"band_gap_eV": 3.71, "gap_type": "indirect", "valence_top_at": "zone-boundary point k = (1, 0, −0.5)", "conduction_bottom_at": "zone-boundary point k = (0.5, 0.5, 0)", "least_direct_gap_eV": 3.8, "least_direct_gap_at": "zone-boundary point k = (1, 0, 0)", "numerical_error_eV": 0.09, "band_gap_with_spin_orbit_eV": 3.71, "band_gap_in_r²SCAN_eV": 1.69, "distance_between_the_two_spins'_valence_tops_eV": 1.11, "distance_between_the_two_spins'_conduction_bottoms_eV": 1.11, "quasiparticle_weight_at_valence_top": 0.72, "quasiparticle_weight_at_conduction_bottom": 0.72}, "structure": {"cell": {"a": 8.942, "b": 4.941, "c": 8.478, "beta": 94.84}, "sites": [["Ba", "2a", 0, 0, 0], ["Mn", "4c", 0.1456, 0.4986, 0.6187], ["P", "4c", 0.1659, 0.4821, 0.2549], ["O", "2b", 0, 0.6779, 0.5], ["O", "4c", 0.0061, 0.4435, 0.7853], ["O", "4c", 0.2126, 0.3465, 0.4185], ["O", "4c", 0.2009, 0.787, 0.2568], ["O", "4c", 0.2527, 0.8309, 0.8671]], "relaxed_in": "r²SCAN+U (U = 1.7 eV on Mn)", "starting_structure": "a calculated one from the Materials Project"}, "ground_state": {"method": "r²SCAN+U", "program": "our DFT code", "energy_above_hull_meV_per_atom": 30, "band_gap_eV": 1.77, "magnetic_order": "ferromagnetic", "kind_of_order_is_decided_in_this_method": false}, "notes_on_the_results": {"notes": ["Both edges belong to the majority spin.", "The valence top of the majority spin lies 1.11 eV above the other spin's, and the conduction bottom of the majority spin lies 1.11 eV below the other spin's. The two bottoms lie 1.66 eV apart in r²SCAN+U and 1.07 eV apart in r²SCAN.", "By their charge within the atoms' spheres, the states at the top are 52% O p and 34% Mn d, and those at the bottom 58% Mn d and 27% O p. Those at the other spin's bottom are 67% Mn d. In these runs r²SCAN's own gap is 1.69 eV. The electrons' permittivity ε∞, in the RPA on r²SCAN's orbitals, is 3.2 on the finest mesh. The quasiparticles' weights Z are 0.72 at the top and 0.72 at the bottom.", "Convergence: meshes of 8, 15 and 24 k-points, with the screening and the empty bands cut off at 100 eV, put the two edge states 3.72 eV apart. Extrapolating the mesh changes that by +0.03 eV, and extrapolating the basis by −0.04 eV. These steps are numerical, and only their sum is G₀W₀'s gap. The basis's effect was found on a coarse mesh, with cutoffs of up to 320 eV, and carried to these states by a fit on their orbitals. The gap's numerical error is about ±0.09 eV, mostly from the basis. The error of the conduction bottoms' distance is about ±0.10 eV.", "With spin–orbit coupling and the spins along c, the gap is 3.71 eV and the two spins' conduction bottoms lie 1.11 eV apart. The shifts are those of like states in PBEsol+U, at the edges' k-points and others near them in energy. They are found in a fixed potential, so any reordering of the d orbitals is left out. Self-consistent r²SCAN+U was tried first, but didn't finish, or didn't reach this state or find its like levels.", "The remaining notes are on the crystal's structure and ground state.", "The magnetic order is undecided, since the lowest states are too close to rank with confidence."]}, "run_times": {"this_property": ["Our DFT code, r²SCAN+U single point with band energies (14 atoms, 256 k-points, bands at 12 k-points, spin-polarised): 23 s on 16 vCPUs (Intel Xeon)."]}}